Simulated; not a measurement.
{"formula": "Sn3GeTe4", "space_group": "R3m", "property": "Seebeck coefficient against doping and temperature", "of": {"carriers": "electrons"}, "method": {"name": "Boltzmann equation at a constant relaxation time, on r²SCAN's bands with spin–orbit coupling and without rVV10", "program": "The DFT code and BoltzTraP2 26.3.1", "known_error": "In our tests on six undoped semimetals at 300 K, it had the wrong sign in four, and missed the measured coefficients by 9 to 177 μV/K. In later tests with the DFT code on ScAs and WSi₂, whose bands overlap by over 1 eV, it had the right signs, and missed their small coefficients by up to 7 μV/K. In our tests on 18 doped crystals with gaps under 1 eV in r²SCAN, it missed 76 measured coefficients by 24 μV/K in the median, and nine in ten by under 100."}, "notes": ["BoltzTraP2 interpolated the bands from 248 k-points that symmetry leaves distinct, and misses further points near the edges by about 10 meV.", "The undoped values hang on the gap, and the coefficient above all on the assumption that electrons and holes have the same relaxation time.", "Each mass is that of one parabolic band with as many electrons and the same conductivity or Seebeck coefficient. Those are of the electrons alone, and count the undoped crystal's own among them.", "The values without an axis are for grains of all orientations side by side.", "While one sign of carrier conducts, the coefficient depends on how the relaxation time changes with energy, and not on its length. The second set of values has scattering in proportion to the density of states, which in doped crystals missed measurements by more, nearly always falling short, and sometimes had the wrong sign.", "Doping only moves the Fermi level in the static crystal's bands, which is crude at 10²¹ per cm³. Phonon drag and polarons are left out, and whether the crystal can be so doped or so heated isn't calculated.", "The remaining notes are on the crystal's structure and ground state.", "The ground state's two gaps alone don't show whether spin–orbit coupling has inverted the bands.", "With spin–orbit coupling a gap in r²SCAN+rVV10 is usually too narrow, unless the bands are inverted, so it needn't be nearer the real one than the gap without."], "caution": "Some of these results are doubtful; see the notes after them.", "values": {"net_doping_per_cm3": [1e+18, 1e+19, 1e+20, 1e+21], "seebeck_coefficient_microvolt_per_K": {"300 K": [-210, -154, -93, -50], "600 K": [53, -192, -169, -101], "900 K": [96, 7, -222, -147]}, "seebeck_coefficient_with_scattering_by_density_of_states_microvolt_per_K": {"300 K": [-95, -27, -21, 5], "600 K": [91, 1, -29, -3], "900 K": [81, 70, -15, -20]}, "seebeck_coefficient_by_axis_microvolt_per_K": {"a": {"300 K": [-235, -166, -91, -54], "600 K": [36, -211, -170, -106], "900 K": [112, 15, -227, -152]}, "c": {"300 K": [-181, -138, -95, -44], "600 K": [73, -164, -167, -92], "900 K": [71, -6, -214, -137]}}, "conductivity_over_relaxation_time_1e18_per_ohm_m_s": {"300 K": [0.17, 1.1, 7.6, 50], "600 K": [0.8, 1.1, 7.1, 50], "900 K": [2.8, 2.7, 6.7, 50]}, "conductivity_over_relaxation_time_by_axis_1e18_per_ohm_m_s": {"a": {"300 K": [0.14, 0.99, 7.2, 48], "600 K": [0.64, 0.96, 6.6, 48], "900 K": [2.6, 2.4, 6.2, 48]}, "c": {"300 K": [0.24, 1.4, 8.6, 54], "600 K": [1.1, 1.4, 8.1, 54], "900 K": [3.3, 3.1, 7.5, 53]}}, "undoped_seebeck_coefficient_microvolt_per_K": {"300 K": 67, "600 K": 95, "900 K": 105}, "undoped_seebeck_coefficient_with_scattering_by_density_of_states_microvolt_per_K": {"300 K": 88, "600 K": 100, "900 K": 81}, "undoped_seebeck_coefficient_by_axis_microvolt_per_K": {"a": {"300 K": 24, "600 K": 85, "900 K": 122}, "c": {"300 K": 105, "600 K": 106, "900 K": 79}}, "undoped_conductivity_over_relaxation_time_1e18_per_ohm_m_s": {"300 K": 0.1, "600 K": 0.84, "900 K": 2.8}, "undoped_conductivity_over_relaxation_time_by_axis_1e18_per_ohm_m_s": {"a": {"300 K": 0.074, "600 K": 0.66, "900 K": 2.6}, "c": {"300 K": 0.17, "600 K": 1.2, "900 K": 3.3}}, "undoped_carriers_of_each_sign_per_cm3": {"300 K": 2.6e+17, "600 K": 2.9e+18, "900 K": 1.3e+19}, "fermi_level_above_the_conduction_band_bottom_eV": {"300 K": [-0.01, 0.07, 0.19, 0.42], "600 K": [-0.06, 0.01, 0.16, 0.4], "900 K": [-0.07, -0.04, 0.1, 0.37]}, "conductivity_mass_in_electron_masses": {"300 K": [0.19, 0.25, 0.37, 0.56], "600 K": [0.31, 0.32, 0.4, 0.56], "900 K": [0.4, 0.41, 0.44, 0.56]}, "seebeck_mass_in_electron_masses": {"300 K": [0.19, 0.3, 0.71, 1.7], "600 K": [0.46, 0.51, 0.79, 1.8], "900 K": [0.84, 0.85, 1.0, 2.0]}, "highest_power_factor_over_relaxation_time_1e10_W_per_m_K2_s": {"300 K": 13, "600 K": 51, "900 K": 110}, "doping_at_that_power_factor_per_cm3": {"300 K": 1e+21, "600 K": 1e+21, "900 K": 1e+21}, "seebeck_coefficient_at_that_power_factor_microvolt_per_K": {"300 K": -50, "600 K": -101, "900 K": -147}, "with_a_coefficient_of_at_least_100_microvolt_per_K": {"highest_power_factor_over_relaxation_time_1e10_W_per_m_K2_s": {"300 K": 6.0}, "doping_at_that_power_factor_per_cm3": {"300 K": 8e+19}, "seebeck_coefficient_at_that_power_factor_microvolt_per_K": {"300 K": -100}}, "gap_of_these_bands_eV": 0.09}, "structure": {"cell": {"a": 8.819, "c": 11.111}, "sites": [["Sn", "9b", 0.1669, 0.8331, 0], ["Ge", "3a", 0, 0, 0.6442], ["Te", "3a", 0, 0, 0.1822], ["Te", "9b", 0.1613, 0.8387, 0.518]], "relaxed_in": "r²SCAN+rVV10", "starting_structure": "an ordered model of a disordered alloy, made by putting other elements into a structure from the Materials Project or the Crystallography Open Database and relaxing it with the learned potential PET-OMat"}, "ground_state": {"method": "r²SCAN+rVV10", "program": "dft", "energy_above_hull_meV_per_atom": 19, "magnetic_order": "none"}, "notes_on_the_results": {"notes": ["The undoped crystal's own electrons and holes change the coefficient by 10 μV/K or more up to 10¹⁸ per cm³ at 300 K, up to 10¹⁹ at 600 K and up to 10²⁰ at 900 K, and the second set's often at heavier doping and lower temperature too. Those values, of which some even have their sign reversed, hang on the gap, and on giving electrons and holes the same relaxation time. r²SCAN usually makes a gap too narrow. HSE06 gives these bands a gap of 0.17 eV.", "The bands have a gap of 0.09 eV, against a gap of 0.26 eV without spin–orbit coupling. A narrow gap or an overlap can change much with the method, and these results with it.", "Within 0.3 eV of their bottom, the conduction bands have minima at the zone-boundary point k = (0, 0, 1.5) (one valley). Here k is in the reciprocal axes of the conventional cell. Valleys with a barrier of under 15 meV between them count as one.", "The highest power factor is sought among the dopings of 10¹⁷ to 10²¹ per cm³ that give the coefficient the carriers' own sign, and leave the Fermi level within 0.5 eV of the gap. At 300, 600 and 900 K it is still rising at one of those limits. At 300 K its coefficient is under 100 μV/K in size, so the carriers' own conduction of heat would leave a poor thermoelectric.", "The remaining notes are on the crystal's structure and ground state.", "In r²SCAN+rVV10, a gap as narrow as this crystal's is often half the real one, or less."]}, "run_times": {"this_property": ["r²SCAN single point, 2 runs (8 atoms): 5 s (50 k-points) and 26 s (175 k-points) on 4 vCPUs.", "r²SCAN single point with band energies, 2 runs (8 atoms, 108 k-points): 7 s (bands at 3 k-points) and 17 s (bands at 70 k-points) on 4 vCPUs (Intel Xeon).", "r²SCAN single point with band energies (8 atoms, 108 k-points, bands at 40 k-points): 6 s on 16 vCPUs (AMD EPYC).", "r²SCAN+SOC single point with band energies, 4 runs (8 atoms, 108 k-points): from 22 s (bands at 26 k-points) to 46 s (bands at 93 k-points) on 16 vCPUs (AMD EPYC), summing to 2.4 min.", "BoltzTraP2, band interpolation and Boltzmann transport (8 atoms, 24 bands, 248 irreducible k-points): 19 s on 4 vCPUs (AMD EPYC).", "BoltzTraP2, band interpolation and search for valleys (8 atoms, 24 bands, 248 irreducible k-points): 15 s on 4 vCPUs (AMD EPYC).", "Together these used 46 vCPU-minutes."]}}